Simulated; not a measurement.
{"fragment": "SiH4", "formula": "SiH4", "face": "Mo(110)", "about": "Part of a network of reactions for the thermal atomic layer deposition of Mo on itself. The slab was cut from the crystal at rev-vdW-DF2's lattice (a = 3.149 Å), and is 6.7 Å thick, with its lowest 50% of atoms held. In rev-vdW-DF2's tests of this slab with Cl, CO and an adatom, a finer k-mesh than the energies' moved an energy of adsorption by up to 0.03 eV (1.5%), a wider cell (where the site was the same) by 0.02 eV (0.8%), and more held layers by 0.02 eV (0.9%), where the percentages are of those energies' mean size. ", "method": "Plane-wave PAW DFT. rev-vdW-DF2 made the structures and vibrations, from starts that learned potentials proposed, and r²SCAN+rVV10, optB88-vdW and RPBE are single points on those structures. optB88-vdW is close kin to rev-vdW-DF2, so their agreement shows little, and RPBE has no dispersion, so it binds large fragments too weakly. A star marks what is adsorbed. Each fragment is alone in its cell on a clean face, where a film that grows is crowded and rough. Energies are electronic, with no zero-point energy unless they say so. The slab is Mo64, with its lowest 32 atoms held, in a cell of 1.12 nm² by 22.5 Å, with a dipole correction. Its k-mesh is 2×2 shifted for structures and 3×3 for energies, which are extrapolated from a Gaussian smearing of 0.2 eV. Each energy had a search for lower electronic states. rev-vdW-DF2's also tested for a magnet, and the other methods have spin only where it found one. Free molecules and solids were relaxed in rev-vdW-DF2 too, in cells and meshes of their own, and each method has one cutoff for them and the slab. Atoms count as bonded within 1.22 times the sum of their covalent radii plus 0.1 Å, and hollows of different stacking aren't told apart. Wavenumbers are with the slab held still, so by the reduced mass the stretch of a bond to one of its atoms is too low, by up to about half where that atom is much the lighter.", "search": "The learned potential PET-MAD relaxed 32 starts, which were made by bringing the free molecule down onto the face, and as that could put its centre on the slab, 24 more that were docked. It then tried 16 changes to the lowest. Another learned potential relaxed 96 more starts. DFT relaxed 2 of the proposed structures.", "known_errors": ["Against 9 binding energies of H, O and small molecules on Ru, Rh and Ir, derived from measurements, the mean absolute error was 0.33 eV (29% of the mean size) in rev-vdW-DF2, 0.49 (43%) in r²SCAN+rVV10, 0.33 (29%) in optB88-vdW and 0.29 (25%) in RPBE. In rev-vdW-DF2, all of them were too strong. RPBE's error is mostly that of NH₃ and two alkanes, which it binds too weakly or not at all. In rev-vdW-DF2, 7 differences between them of over 0.2 eV (0.61 on average) were 25% off, and 100% had the right sign. So rev-vdW-DF2 missed our pass mark (0.2 eV and 25%, with differences under 50% off and 85% right in sign). Trends between faces are barely tested. No measured case had a halogen, a precursor or a large ligand, or was on Mo or a compound.", "A random 75 early fragments were searched again, about three times as hard and from another seed. In rev-vdW-DF2 that found a state over 0.1 eV lower (3% of a mean formation energy) in 6 of them, by at most 0.8 eV. The larger ones among them had had about 50 to 65 starts on PET-MAD, where later ones have 112."], "first_starts_that_became_something_else_on_PET-MAD": {"SiH* + 3 H*": 14, "SiH3* + H*": 13, "SiH2* + 2 H*": 2}, "adsorption_energy_eV": {"reaction": "SiH4(g) → SiH4*", "rev-vdW-DF2": -2.45, "r²SCAN+rVV10": -2.78, "optB88-vdW": -2.26, "RPBE": -1.83, "range": "0.95 eV, 41% of their mean size (0.52 eV without RPBE)", "signs": "agree"}, "desorption": {"about": "Whole, by detailed balance with an ideal gas, assuming that every collision sticks with no barrier, on 15 sites a nm². It may react sooner. The adsorbate's atoms vibrate harmonically on a rigid slab, with imaginary modes and those under 50 cm⁻¹ raised to that, which understates the entropy of what is loosely bound.", "°C": [200, 300, 400], "rev-vdW-DF2_zero_point_change_on_adsorbing_eV": -0.03, "free_energy_of_adsorption_at_10_Pa_eV": {"rev-vdW-DF2": [-1.36, -1.12, -0.89], "r²SCAN+rVV10": [-1.69, -1.45, -1.22], "optB88-vdW": [-1.17, -0.93, -0.7], "RPBE": [-0.73, -0.49, -0.26]}, "log10_rate_constant_per_s": {"rev-vdW-DF2": [-10.3, -5.7, -2.6], "r²SCAN+rVV10": [-13.8, -8.7, -5.1], "optB88-vdW": [-8.3, -4.1, -1.2], "RPBE": [-3.6, -0.2, 2.1], "range": [10.2, 8.5, 7.2], "range_without_RPBE": [5.5, 4.6, 3.9]}}, "in_rev-vdW-DF2": {"bonded": "Si to 3 Mo; H to 1 Mo (×3)", "bonds_to_the_slab_Å": {"Si1–Mo(s)": [2.51, 2.52, 2.62], "H2–Mo(s)": [1.82], "H4–Mo(s)": [1.82], "H5–Mo(s)": [1.87]}, "own_bonds_Å": {"Si1–H2": 1.77, "Si1–H3": 1.49, "Si1–H4": 1.76, "Si1–H5": 1.7}, "bader_charge_e": -0.67, "bader_charges_e": {"Si1": 1.47, "H2": -0.48, "H3": -0.62, "H4": -0.49, "H5": -0.54}, "work_function_eV": {"clean": 4.84, "with_it": 4.72}, "d_band_centre_of_the_bonded_atoms_when_clean_eV": -0.21, "largest_move_of_a_slab_atom_Å": 0.12, "wavenumbers_cm-1": "139 181 285 327 361 562 585 659 903 974 1103 1405 1543 1562 2156", "structure_Å": "Si1 0.00 0.00 1.91; H2 1.11 1.38 1.81; H3 0.14 -0.09 3.39; H4 -0.90 -1.51 1.82; H5 -1.39 0.98 1.91; Mo(s) -0.50 -1.62 0.05; Mo(s) -1.51 1.06 0.05; Mo(s) 1.36 1.00 0.05"}, "doubts": ["Some of these results are doubtful; see the notes after them."], "notes_on_the_results": {"doubts": ["In DFT 1 of its 2 starts didn't stay whole, and the lowest of those became SiH3* + H*, so this minimum may be a high and short-lived one, whose energy is no guide to how strongly the face binds it."]}, "run_times": ["a search for a fragment's poses with the learned potential PET-MAD (69 atoms): 153 s on 16 vCPUs (AMD EPYC).", "relaxations with a learned potential, and not DFT (69 atoms): 21 s on one shared H100.", "rev-vdW-DF2 relaxation of a slab, 3 runs (64 to 69 atoms): 29 to 136 s each on 16 vCPUs (AMD EPYC).", "rev-vdW-DF2 single point on a slab, with a search for lower electronic states, 3 runs (64 to 69 atoms): 19 to 242 s each on 16 vCPUs (AMD EPYC).", "r²SCAN+rVV10 single point on a slab, with a search for lower electronic states, 2 runs (64 to 69 atoms): 102 to 123 s each on 16 vCPUs (AMD EPYC).", "optB88-vdW single point on a slab, with a search for lower electronic states, 2 runs (64 to 69 atoms): 37 to 40 s each on 16 vCPUs (AMD EPYC).", "RPBE single point on a slab, with a search for lower electronic states, 2 runs (64 to 69 atoms): 32 s each on 16 vCPUs (AMD EPYC).", "rev-vdW-DF2 force constants of an adsorbate by finite differences in the DFT code (69 atoms): 286 s on 16 vCPUs (AMD EPYC)."]}